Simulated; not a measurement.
{"formula": "La2Ta2O5Se2", "space_group": "I4/mmm", "property": "magnetic ground state among collinear orders", "method": {"name": "r²SCAN", "program": "dft", "known_error": "On oxides and halides that come out as metals without a U in our tests, it told rightly whether a magnet has a net moment or is an antiferromagnet in 25 of 44, and gave moments to 32 of 38 that have no magnetic order. Its competing phases and elements may have used any of our builds. Put on one zero, their energies agreed within 0.13 meV per atom in nine of ten, but about one magnetic run in fifty ended in another state."}, "notes": ["The moments are spins alone, and a site's is that within a sphere whose radius is about 0.4 of its atom's shortest bond.", "A label such as O1 counts that element's sites, in the structure's order.", "The values with spin–orbit coupling rest on a further run, with no atom moved and the spins started along c. All the others leave it out.", "Without a U, r²SCAN can turn an insulating oxide or halide with moments into a metal.", "r²SCAN can give a metal moments that are too large, or that the real one lacks, and can choose the wrong order."], "caution": "Some of these results are doubtful; see the notes after them.", "structure": {"cell": {"a": 4.086, "c": 23.465}, "sites": [["La", "4e", 0, 0, 0.3419], ["Ta", "4e", 0, 0, 0.0804], ["O", "2a", 0, 0, 0], ["O", "8g", 0, 0.5, 0.0904], ["Se", "4e", 0, 0, 0.2005]], "relaxed_in": "r²SCAN", "starting_structure": "a calculated one from the Alexandria database"}, "values": {"magnetic_order": "ferromagnetic", "kind_of_order_is_decided_in_this_method": false, "net_moment_μB_per_formula_unit": 1.16, "magnetisation_T": 0.069, "site_moments_μB": {"Ta": 0.19, "O1": -0.04}, "spin_polarisation_at_fermi_level_percent": -6, "with_spin_orbit": {"net_spin_moment_μB_per_formula_unit": 0.0}, "without_it_on_the_same_k_points": {"net_spin_moment_μB_per_formula_unit": 0.29}, "list_of_orders": [{"order": "parallel spins", "energy_meV_per_magnetic_atom": 0}, {"order": "spins opposed in all of the Ta–Ta pairs at 8.47 Å", "energy_meV_per_magnetic_atom": 0.0}, {"order": "no moments", "energy_meV_per_magnetic_atom": 12.6}]}, "ground_state": {"method": "r²SCAN", "program": "dft", "energy_above_hull_meV_per_atom": 125}, "notes_on_the_results": {"notes": ["By their coarse meshes of k-points, the list's energies can be several meV off.", "The polarisation is averaged over about 0.1 eV, and is negative since it favours the minority spin.", "The magnetic order is undecided, since the lowest states are too close to rank with confidence. The values are for one of them. The pairs that O bridges at over 140° are Ta–O–Ta at 3.77 Å (180°) and 4.09 Å (167°).", "This is the lowest state found from nine collinear starts. The list's distances and energies, per Ta, are from rougher runs with fewer k-points, on the structure relaxed from parallel spins.", "Its states at the Fermi level have no value with spin–orbit coupling, since the ground state and the further runs with it and without it don't all have the same net moment, which may or may not be the coupling's doing.", "The moments vanish in a run with spin–orbit coupling, so the magnetic order that is given may exist only without it."]}}